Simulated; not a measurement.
{"formula": "Sr2AlGeAs", "space_group": "P2_1/m", "property": "electronic permittivity and Born charges", "method": {"name": "HSE06 perturbation theory, with the ions held, on the structure from r²SCAN+rVV10", "program": "dft", "known_error": "In our tests of HSE06 on 19 crystals without moments, the electronic permittivity was typically 2% from the measured one, and at worst 35% too low."}, "notes": ["The indices and the reflectance, at normal incidence, hold well below the gap and above the vibrations, and the polarisability is by Clausius and Mossotti's relation. A single permittivity is a mean over directions, and the single index and the reflectance follow from the mean electronic permittivity. The principal indices are listed lowest first, and the birefringence is their spread.", "Tensors have x along a and y in the plane of a and b, and a Born tensor is that of the atom at its site's listed position, with a row for each direction of the field. An element's sites are numbered in the structure's order.", "The structure's stability wasn't tested in HSE06."], "caution": "Some of these results are doubtful; see the notes after them.", "values": {"electronic_permittivity": 11.7, "refractive_index": 3.42, "principal_refractive_indices": [3.072, 3.315, 3.828], "birefringence": 0.756, "reflectance_below_the_gap": 0.3, "electronic_polarisability_Å3_per_formula_unit": 27.3, "electronic_permittivity_tensor": [[10.6, 0, 0.7], [0, 14.7, 0], [0.7, 0, 9.88]], "born_charges_e": [{"site": "Sr1", "mean": 2.18, "tensor": [[2.15, 0, 0.04], [0, 2.07, 0], [-0.06, 0, 2.3]]}, {"site": "Sr2", "mean": 2.48, "tensor": [[2.51, 0, -0.03], [0, 2.02, 0], [0.13, 0, 2.91]]}, {"site": "Al", "mean": 1.78, "tensor": [[1.56, 0, 0.53], [0, 3.53, 0], [0.55, 0, 0.25]]}, {"site": "Ge", "mean": -3.2, "tensor": [[-2.25, 0, 0], [0, -4.9, 0], [-0.04, 0, -2.47]]}, {"site": "As", "mean": -3.23, "tensor": [[-3.98, 0, -0.54], [0, -2.72, 0], [-0.58, 0, -2.99]]}]}, "structure": {"cell": {"a": 7.631, "b": 4.271, "c": 9.416, "beta": 107.11}, "sites": [["Sr", "2e", 0.1755, 0.25, 0.4042], ["Sr", "2e", 0.2329, 0.25, 0.9604], ["Al", "2e", 0.5024, 0.25, 0.7288], ["Ge", "2e", 0.6838, 0.25, 0.3039], ["As", "2e", 0.8252, 0.25, 0.8242]], "relaxed_in": "r²SCAN+rVV10", "starting_structure": "a calculated one from the Alexandria database"}, "ground_state": {"method": "r²SCAN+rVV10", "program": "dft", "energy_above_hull_meV_per_atom": 81, "magnetic_order": "none"}, "notes_on_the_results": {"notes": ["The DFT code puts the error of ε∞ from its k-points at 0.5, or 4.3% of its mean, which is within the 5% that we allow.", "Where the gap without exact exchange is narrow or closed, as it is here, HSE06's electronic permittivity can be far off.", "The remaining notes are on the crystal's structure and ground state.", "In r²SCAN+rVV10, a gap as narrow as this crystal's is often half the real one, or less."]}, "run_times": {"this_property": ["HSE06 single point (10 atoms, 32 k-points): 37 s on 16 vCPUs (Intel Xeon).", "HSE06 DFPT permittivity and Born charges with their ground state (10 atoms, 32 k-points, 600-point non-uniform k-mesh for the field's response in a reduced basis, 12-point k-mesh for the exact exchange in that response): 49 min on 32 vCPUs (Intel Xeon).", "Together these used 27 vCPU-hours."]}}